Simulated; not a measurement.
{"subject": "Diffusion of B along the Σ3 (112)[1-10] symmetric tilt boundary of Cu (fcc)", "series": ["Solutes and the host's own atoms diffusing along the Σ3 (112)[1-10] symmetric tilt boundary of Cu (fcc), in which the moving element changes", "Diffusion of B along grain boundaries of Cu (fcc), in which the boundary changes", "Diffusion of B along the Σ3 (112)[1-10] symmetric tilt boundary of metals, in which the host changes"], "method": "Plane-wave PAW r²SCAN, at a cutoff of 450 eV, with no spin–orbit coupling, zero-point energy, tunnelling or entropy. The periodic cell has 232 sites and one defect, 8.0 Å from its images. Its size is fixed, as are the atoms at its second boundary, 21.3 Å away. The perfect crystal's cell has 108 sites, and meshes that are about as dense. A learned potential proposed the defect's forms and the hops between them, some of several atoms at once, within about 4.5 Å of the boundary. An optimiser of ours then relaxed on r²SCAN's forces the forms that might be lowest, and the forms and saddles of the lowest routes, aiming at 0.03 eV/Å, on 6 k-points and with a Gaussian smearing of 0.25 eV. Those runs had no spin. Hops in which atoms pass from site to site in a ring round the cell were left out. Each relaxed hop was traced from end to end, in steps that move no atom by more than about 1 Å, so a short one may have no points but its ends and its top. No frequencies were calculated. Each energy is a single point on 21 k-points, with a search for lower electronic states, extrapolated from a smearing of 0.15 eV. There the program solves a few k-points and interpolates to the rest, and the search's trials take a coarser mesh. The other methods are such single points on r²SCAN's deciding structures, on 21 k-points, scaled to their own volume of Cu: PBEsol (360 eV, lengths × 0.9964) and RPBE (360 eV, lengths × 1.0269). Lengths, charges and moments are r²SCAN's. A route is a chain of hops that carries B on without end, at least partly along the named direction, and its migration barrier is its highest point over that defect's lowest form. Each activation energy counts from the lowest state in its own cell, so where the boundary binds the mover it can have a higher one than the crystal and still carry more. An activation energy adds the cost of forming that defect from the lowest state of B in the same cell, with the host's atoms taken from or given to the perfect crystal. B was made to travel only as an interstitial.", "known_errors": "In random cases without a gap, a second search, twice as hard and on another potential, changed the easiest direction's value by 0.03 eV on average (2% of the mean value), and by over 0.1 eV in 4 of 32, and the other direction's by 0.02 eV on average (1% of the mean value), and by over 0.1 eV in 3 of 32. In tests, mostly of metals' grain boundaries, a new search in a cell of about twice the area changed the easiest direction's value by 0.15 eV on average (8% of the mean value), and by over 0.1 eV in 7 of 12, and the other direction's by 0.13 eV on average (6% of the mean value), and by over 0.1 eV in 3 of 11. One ordered boundary or interface at 0 K isn't a real one, which is more disordered and has many routes.", "lab_check": "This sort missed its lab check, of activation energies in metals. Differences between guests in one metal were off by 0.41 eV, or 148% of their measured size. Differences between metals' self-diffusion were off by 0.50 eV, or 54% of their measured size. Most guests' measurements are of the triple product, which includes segregation, and were compared with the route's top over the guest in the perfect crystal. The median of three of our higher-energy boundaries stood for a polycrystal. Each was taken in its easiest direction, though a real polycrystal needs the harder ones too.", "clean_boundary": {"method": "r²SCAN", "crystal": "fcc", "sigma": 3, "disorientation_deg": 60.0, "energy_J_m2": 0.657, "excess_volume_A": 0.1, "work_of_separation_J_m2": 2.94, "roomiest_hole_radius_A": 1.91, "roomiest_hole_radius_in_the_bulk_A": 1.79, "repeat_in_coincidence_cells": 1, "found_by": "A search of 1,000 trials on interatomic potentials, ranked by the learned PET-MAD, varied the grains' slide, the boundary's number of atoms and its repeat, at the crystal's composition. r²SCAN relaxed the lowest candidates, and this is the lowest of those that ended soundly, or the simplest that ties with it."}, "doubts": ["Some of these results are doubtful; see the notes after them."], "in_the_perfect_crystal": [{"defect": "B on a site", "searched": {"PET-MAD": {"starts": 5, "forms": 2}, "r²SCAN": {"forms": 2}}, "forms": [{"form": "A", "B": {"neighbours_A": {"Cu": [2.41, 2.41, 2.43, 2.44, 2.44, 2.46, 2.47, 2.49, 2.49, 2.5, 2.52, 2.53]}, "next_atom_beyond_those_A": 3.53, "Voronoi_volume_A3": 10.6, "from_the_nearest_Cu_site_A": 0.07, "Bader_charge_e": -0.37}, "over_the_lowest_form_eV": {"r²SCAN": 0.0}}], "lowest_form_over_the_lowest_state_of_B_here_eV": {"r²SCAN": 0.14, "PBEsol": 0.09, "RPBE": 0.42}}, {"defect": "B as an interstitial", "searched": {"PET-MAD": {"starts": 19, "forms": 1, "paths": 3}, "r²SCAN": {"forms": 1, "paths": 1}}, "forms": [{"form": "A", "B": {"neighbours_A": {"Cu": [1.94, 1.94, 1.94, 1.94, 1.94, 1.94]}, "next_atom_beyond_those_A": 3.11, "Voronoi_volume_A3": 7.3, "Bader_charge_e": -0.25}, "over_the_lowest_form_eV": {"r²SCAN": 0.0}}], "lowest_form_over_the_lowest_state_of_B_here_eV": {"r²SCAN": 0.0, "PBEsol": 0.0, "RPBE": 0.0}, "main_hops": [{"hop": 1, "between_forms": ["A", "A"], "atoms_that_move_A": [["B", 2.53]], "B_at_the_top": {"neighbours_A": {"Cu": [1.82, 1.82, 2.11, 2.12, 2.12, 2.12]}, "next_atom_beyond_those_A": 2.83, "Voronoi_volume_A3": 8.0, "Bader_charge_e": -0.16}, "top_over_its_two_ends_eV": {"r²SCAN": [0.96, 0.96]}, "top_over_the_lowest_form_eV": {"r²SCAN": 0.96}}], "lowest_route_in_any_direction": {"hops_in_a_repeat": 1, "repeat_A": 2.53, "highest_hop": 1, "migration_barrier_eV": {"r²SCAN": 0.96, "PBEsol": 0.98, "RPBE": 0.88}}}], "at_the_boundary": [{"defect": "B on a site", "searched": {"PET-MAD": {"starts": 28, "forms": 11}, "r²SCAN": {"forms": 3}}, "forms": [{"form": "A", "B": {"height_A": 0.82, "neighbours_A": {"Cu": [2.26, 2.27, 2.28, 2.29, 2.32, 2.33, 2.35, 2.37, 2.4, 2.57, 2.6]}, "next_atom_beyond_those_A": 3.27, "Voronoi_volume_A3": 9.6, "from_the_nearest_Cu_site_A": 0.22, "Bader_charge_e": -0.37}, "over_the_lowest_form_eV": {"r²SCAN": 0.0}}, {"form": "B", "B": {"height_A": 2.98, "neighbours_A": {"Cu": [2.26, 2.28, 2.29, 2.31, 2.33, 2.34, 2.36, 2.36, 2.41, 2.54, 2.6]}, "next_atom_beyond_those_A": 3.33, "Voronoi_volume_A3": 9.6, "from_the_nearest_Cu_site_A": 0.13, "Bader_charge_e": -0.37}, "over_the_lowest_form_eV": {"r²SCAN": 0.05}}]}, {"defect": "B as an interstitial", "searched": {"PET-MAD": {"starts": 97, "forms": 16, "paths": 163}, "r²SCAN": {"forms": 5, "paths": 5, "further_tops_looked_at": 17}}, "forms": [{"form": "A", "B": {"height_A": 1.18, "neighbours_A": {"Cu": [2.02, 2.02, 2.03, 2.03, 2.04, 2.04, 2.2, 2.53, 2.58]}, "next_atom_beyond_those_A": 3.4, "Voronoi_volume_A3": 7.5, "Bader_charge_e": -0.33}, "over_the_lowest_form_eV": {"r²SCAN": 0.0}}, {"form": "B", "B": {"height_A": 1.97, "neighbours_A": {"Cu": [1.93, 1.96, 2.06, 2.06, 2.15, 2.27, 2.39, 2.52]}, "next_atom_beyond_those_A": 2.82, "Voronoi_volume_A3": 8.3, "Bader_charge_e": -0.27}, "over_the_lowest_form_eV": {"r²SCAN": 0.59}}, {"form": "C", "B": {"height_A": 1.97, "neighbours_A": {"Cu": [1.93, 1.96, 2.06, 2.07, 2.14, 2.3, 2.36, 2.51]}, "next_atom_beyond_those_A": 2.86, "Voronoi_volume_A3": 8.3, "Bader_charge_e": -0.27}, "over_the_lowest_form_eV": {"r²SCAN": 0.59}}, {"form": "D", "B": {"height_A": 2.54, "neighbours_A": {"Cu": [1.96, 1.98, 2.05, 2.08, 2.1, 2.31]}, "next_atom_beyond_those_A": 2.48, "Voronoi_volume_A3": 8.7, "Bader_charge_e": -0.25}, "host_atoms_well_off_their_sites": 1, "over_the_lowest_form_eV": {"r²SCAN": 0.79}}, {"form": "E", "B": {"height_A": 2.46, "neighbours_A": {"Cu": [1.91, 1.98, 1.98, 2.03, 2.06, 2.06]}, "next_atom_beyond_those_A": 2.52, "Voronoi_volume_A3": 8.0, "Bader_charge_e": -0.26}, "over_the_lowest_form_eV": {"r²SCAN": 0.79}}], "lowest_form_over_the_lowest_state_of_B_here_eV": {"r²SCAN": 0.0, "PBEsol": 0.0, "RPBE": 0.0}, "main_hops": [{"hop": 1, "between_forms": ["B", "C"], "atoms_that_move_A": [["B", 3.43]], "B_at_the_top": {"height_A": 1.99, "neighbours_A": {"Cu": [1.92, 2.01, 2.01, 2.04, 2.16, 2.23, 2.28]}, "next_atom_beyond_those_A": 2.82, "Voronoi_volume_A3": 8.4, "Bader_charge_e": -0.26}, "top_over_its_two_ends_eV": {"r²SCAN": [0.06, 0.06]}, "top_over_the_lowest_form_eV": {"r²SCAN": 0.65}}, {"hop": 2, "between_forms": ["E", "D"], "atoms_that_move_A": [["B", 1.48]], "B_at_the_top": {"height_A": 2.44, "neighbours_A": {"Cu": [1.92, 1.94, 2.16, 2.16, 2.18, 2.25, 2.4]}, "next_atom_beyond_those_A": 2.69, "Voronoi_volume_A3": 8.9, "Bader_charge_e": -0.26}, "top_over_its_two_ends_eV": {"r²SCAN": [0.13, 0.14]}, "top_over_the_lowest_form_eV": {"r²SCAN": 0.92}}, {"hop": 3, "between_forms": ["D", "A"], "atoms_that_move_A": [["B", 2.61], ["Cu", 0.97]], "B_at_the_top": {"height_A": 1.54, "neighbours_A": {"Cu": [1.92, 1.92, 1.94, 1.99, 1.99]}, "next_atom_beyond_those_A": 2.87, "Voronoi_volume_A3": 9.0, "Bader_charge_e": -0.14}, "top_over_its_two_ends_eV": {"r²SCAN": [0.5, 1.29]}, "top_over_the_lowest_form_eV": {"r²SCAN": 1.29}}, {"hop": 4, "between_forms": ["E", "A"], "atoms_that_move_A": [["B", 3.41]], "B_at_the_top": {"height_A": 2.07, "neighbours_A": {"Cu": [1.89, 1.91, 2.02, 2.1, 2.15, 2.3, 2.43]}, "next_atom_beyond_those_A": 2.71, "Voronoi_volume_A3": 8.6, "Bader_charge_e": -0.23}, "top_over_its_two_ends_eV": {"r²SCAN": [0.88, 1.67]}, "top_over_the_lowest_form_eV": {"r²SCAN": 1.67}}], "lowest_route_along_[1-10]": {"hops_in_a_repeat": 2, "repeat_A": {"[1-10]": 2.53, "[11-1]": 0.0}, "highest_hop": 1, "migration_barrier_eV": {"r²SCAN": 0.65, "PBEsol": 0.67, "RPBE": 0.6}}, "lowest_route_along_[11-1]": {"hops_in_a_repeat": 3, "repeat_A": {"[1-10]": 2.53, "[11-1]": 6.19}, "highest_hop": 4, "migration_barrier_eV": {"r²SCAN": 1.67, "PBEsol": 1.79, "RPBE": 1.48}}}], "result": {"in the perfect crystal": {"carried_in_r²SCAN_by": "B as an interstitial", "activation_energy_eV": {"r²SCAN": 0.96, "PBEsol": 0.98, "RPBE": 0.88}}, "along [1-10]": {"carried_in_r²SCAN_by": "B as an interstitial", "activation_energy_eV": {"r²SCAN": 0.65, "PBEsol": 0.67, "RPBE": 0.6}}, "along [11-1]": {"carried_in_r²SCAN_by": "B as an interstitial", "activation_energy_eV": {"r²SCAN": 1.67, "PBEsol": 1.79, "RPBE": 1.48}}, "segregation_energy_eV_negative_if_bound": {"r²SCAN": -1.08, "PBEsol": -1.11, "RPBE": -0.88}, "easiest_top_over_the_lowest_state_in_the_perfect_crystal_eV": {"r²SCAN": -0.43, "PBEsol": -0.44, "RPBE": -0.28}, "easiest_direction_less_the_perfect_crystal_eV": {"r²SCAN": -0.31, "PBEsol": -0.31, "RPBE": -0.28}, "agreement": "The methods agree on the sign. In r²SCAN, PBEsol and RPBE the activation energy is lower along the boundary. They span 0.03 eV, or 10% of the largest.", "with_the_segregation_energy_counted": {"about": "That difference plus the segregation energy is the change in the activation energy of the flux of B, while it's dilute and in equilibrium with the perfect crystal. A strongly bound one soon fills its sites, and then gains less.", "easiest_direction_less_the_perfect_crystal_eV": {"r²SCAN": -1.39, "PBEsol": -1.42, "RPBE": -1.16}, "agreement": "The methods agree on the sign. In r²SCAN, PBEsol and RPBE that flux has a lower activation energy along the boundary. They span 0.26 eV, or 18% of the largest."}, "log10_rates": {"about": "The common logarithm of (kT/h) exp(−E/kT), per second, with that activation energy as E. The prefactor is assumed, and entropies and correlation are left out, so it may be off by a few powers of ten.", "at_100_C": {"easiest direction": {"r²SCAN": 4.1, "PBEsol": 3.8, "RPBE": 4.8, "spread": 1.0}, "perfect crystal": {"r²SCAN": -0.1, "PBEsol": -0.3, "RPBE": 1.0, "spread": 1.3}}, "at_400_C": {"easiest direction": {"r²SCAN": 8.3, "PBEsol": 8.1, "RPBE": 8.7, "spread": 0.6}, "perfect crystal": {"r²SCAN": 6.0, "PBEsol": 5.8, "RPBE": 6.6, "spread": 0.8}}}}, "structures": {"of": "B as an interstitial, at the boundary, relaxed in r²SCAN", "cell_A": [[5.0567, 6.1932, 0.0], [-5.0567, 6.1932, 0.0], [0.0, 0.0, 42.5377]], "boundary_at_z_A": 21.27, "symbols": "Cu Cu Cu Cu Cu Cu Cu Cu Cu Cu Cu Cu Cu Cu Cu Cu Cu Cu Cu Cu Cu Cu Cu Cu Cu Cu Cu Cu Cu Cu Cu Cu Cu Cu Cu Cu Cu Cu Cu Cu Cu Cu Cu Cu Cu Cu Cu Cu Cu Cu Cu Cu Cu Cu Cu Cu Cu Cu Cu Cu Cu Cu Cu Cu Cu Cu Cu Cu Cu Cu Cu Cu Cu Cu Cu Cu Cu Cu Cu Cu Cu Cu Cu Cu Cu Cu Cu Cu Cu Cu Cu Cu Cu Cu Cu Cu Cu Cu Cu Cu Cu Cu Cu Cu Cu Cu Cu Cu Cu Cu Cu Cu Cu Cu Cu Cu Cu Cu Cu Cu Cu Cu Cu Cu Cu Cu Cu Cu Cu Cu Cu Cu Cu Cu Cu Cu Cu Cu Cu Cu Cu Cu Cu Cu Cu Cu Cu Cu Cu Cu Cu Cu Cu Cu Cu Cu Cu Cu Cu Cu Cu Cu Cu Cu Cu Cu Cu Cu Cu Cu Cu Cu Cu Cu Cu Cu Cu Cu Cu Cu Cu Cu Cu Cu Cu Cu Cu Cu Cu Cu Cu Cu Cu Cu Cu Cu Cu Cu Cu Cu Cu Cu Cu Cu Cu Cu Cu Cu Cu Cu Cu Cu Cu Cu Cu Cu Cu Cu Cu Cu Cu Cu Cu Cu Cu Cu Cu Cu Cu Cu Cu Cu B", "lowest_form_A": [[-1.26, 10.34, 0.87], [-2.53, 6.25, 0.92], [-2.53, 9.82, 40.98], [-1.26, 11.95, 41.42], [-1.26, 8.12, 42.4], [1.26, 4.15, 0.87], [0.0, 0.06, 0.92], [0.0, 3.63, 40.98], [1.26, 5.76, 41.42], [1.26, 1.93, 42.4], [1.26, 10.34, 0.87], [0.0, 6.25, 0.92], [0.0, 9.82, 40.98], [1.26, 11.95, 41.42], [1.26, 8.12, 42.4], [3.79, 10.34, 0.87], [2.53, 6.25, 0.92], [2.53, 9.82, 40.98], [3.79, 11.95, 41.42], [3.79, 8.12, 42.4], [-2.53, 8.52, 2.02], [-1.26, 6.56, 2.95], [-2.53, 10.67, 3.24], [-1.26, 8.7, 4.21], [-2.53, 6.64, 5.02], [-1.26, 10.77, 5.56], [-2.53, 8.72, 6.39], [-1.26, 6.65, 7.15], [-2.53, 10.78, 7.8], [-1.26, 8.72, 8.57], [-2.53, 6.65, 9.31], [-1.27, 10.78, 10.0], [-2.53, 8.72, 10.76], [-1.26, 6.65, 11.49], [-2.53, 10.78, 12.2], [-1.26, 8.71, 12.95], [-2.53, 6.65, 13.67], [-1.26, 10.78, 14.38], [-2.52, 8.71, 15.15], [-1.26, 6.65, 15.87], [-2.51, 10.78, 16.55], [-1.26, 8.71, 17.38], [-2.56, 6.67, 18.01], [-1.24, 10.78, 18.74], [-2.52, 8.74, 19.63], [-1.34, 6.68, 20.16], [-1.25, 10.35, 21.14], [-1.27, 8.15, 22.25], [-2.51, 12.23, 22.16], [-2.52, 10.02, 23.35], [-1.27, 12.03, 24.22], [-2.53, 7.9, 24.63], [-1.26, 9.91, 25.53], [-2.54, 11.98, 26.3], [-1.26, 7.85, 26.9], [-2.53, 9.9, 27.71], [-1.27, 11.97, 28.45], [-2.53, 7.84, 29.12], [-1.27, 9.89, 29.89], [-2.53, 11.96, 30.62], [-1.26, 7.83, 31.32], [-2.53, 9.89, 32.07], [-1.26, 11.95, 32.8], [-2.53, 7.82, 33.51], [-1.26, 9.88, 34.26], [-2.53, 11.94, 34.98], [-1.26, 7.81, 35.69], [-2.53, 9.87, 36.46], [-1.26, 11.93, 37.15], [-2.53, 7.81, 37.86], [-1.26, 9.87, 38.68], [-2.53, 11.92, 39.31], [-1.26, 7.8, 40.02], [0.0, 2.32, 2.02], [1.27, 0.37, 2.95], [0.0, 4.48, 3.24], [1.27, 2.5, 4.21], [0.0, 0.44, 5.02], [1.27, 4.57, 5.56], [0.0, 2.53, 6.39], [1.27, 0.46, 7.15], [0.0, 4.59, 7.8], [1.27, 2.53, 8.58], [0.0, 0.46, 9.31], [1.26, 4.59, 10.01], [0.0, 2.52, 10.76], [1.27, 0.46, 11.49], [-0.0, 4.59, 12.2], [1.27, 2.52, 12.95], [-0.0, 0.46, 13.66], [1.26, 4.59, 14.38], [-0.0, 2.52, 15.14], [1.26, 0.46, 15.84], [-0.0, 4.58, 16.55], [1.26, 2.52, 17.34], [-0.0, 0.49, 18.02], [1.34, 4.57, 18.7], [-0.0, 2.6, 19.63], [1.23, 0.47, 20.16], [1.34, 4.09, 21.19], [1.26, 1.93, 22.31], [-0.0, 6.02, 22.11], [-0.0, 3.83, 23.35], [1.25, 5.84, 24.19], [-0.0, 1.72, 24.64], [1.26, 3.73, 25.52], [-0.0, 5.79, 26.3], [1.26, 1.66, 26.9], [-0.0, 3.71, 27.7], [1.26, 5.78, 28.45], [-0.0, 1.64, 29.12], [1.26, 3.7, 29.88], [-0.0, 5.76, 30.62], [1.26, 1.63, 31.32], [-0.0, 3.69, 32.07], [1.26, 5.76, 32.8], [0.0, 1.63, 33.51], [1.26, 3.69, 34.26], [0.0, 5.75, 34.98], [1.26, 1.62, 35.69], [0.0, 3.68, 36.46], [1.26, 5.74, 37.15], [0.0, 1.61, 37.86], [1.26, 3.67, 38.68], [0.0, 5.72, 39.31], [1.26, 1.61, 40.02], [0.0, 8.52, 2.02], [1.27, 6.56, 2.95], [0.0, 10.67, 3.24], [1.27, 8.7, 4.21], [0.0, 6.64, 5.02], [1.27, 10.77, 5.56], [0.0, 8.72, 6.39], [1.27, 6.65, 7.15], [0.0, 10.78, 7.8], [1.26, 8.72, 8.57], [0.0, 6.65, 9.31], [1.26, 10.78, 10.0], [0.0, 8.72, 10.76], [1.26, 6.65, 11.49], [-0.0, 10.78, 12.19], [1.26, 8.71, 12.95], [-0.0, 6.65, 13.68], [1.26, 10.78, 14.38], [-0.0, 8.72, 15.16], [1.26, 6.65, 15.87], [-0.0, 10.79, 16.56], [1.25, 8.71, 17.38], [-0.01, 6.63, 18.06], [1.23, 10.78, 18.74], [-0.0, 8.74, 19.67], [1.33, 6.68, 20.16], [1.24, 10.35, 21.14], [1.27, 8.15, 22.25], [-0.0, 12.23, 22.16], [-0.0, 10.03, 23.33], [1.26, 12.03, 24.22], [-0.0, 7.91, 24.6], [1.25, 9.91, 25.53], [-0.0, 11.98, 26.31], [1.26, 7.85, 26.9], [-0.0, 9.9, 27.71], [1.26, 11.97, 28.45], [-0.0, 7.84, 29.12], [1.26, 9.89, 29.89], [-0.0, 11.96, 30.62], [1.26, 7.83, 31.32], [0.0, 9.89, 32.07], [1.26, 11.95, 32.8], [0.0, 7.82, 33.51], [1.26, 9.88, 34.26], [0.0, 11.94, 34.98], [1.26, 7.81, 35.69], [0.0, 9.87, 36.46], [1.26, 11.93, 37.15], [0.0, 7.81, 37.86], [1.26, 9.87, 38.68], [0.0, 11.92, 39.31], [1.27, 7.8, 40.02], [2.53, 8.52, 2.02], [3.8, 6.56, 2.95], [2.53, 10.67, 3.24], [3.8, 8.7, 4.21], [2.53, 6.64, 5.02], [3.8, 10.77, 5.56], [2.53, 8.72, 6.39], [3.79, 6.65, 7.15], [2.53, 10.78, 7.8], [3.79, 8.72, 8.58], [2.53, 6.65, 9.31], [3.79, 10.78, 10.01], [2.53, 8.72, 10.76], [3.79, 6.65, 11.49], [2.53, 10.78, 12.2], [3.79, 8.72, 12.95], [2.52, 6.65, 13.67], [3.79, 10.78, 14.38], [2.52, 8.71, 15.15], [3.79, 6.66, 15.84], [2.5, 10.78, 16.55], [3.79, 8.72, 17.34], [2.55, 6.67, 18.01], [3.7, 10.76, 18.7], [2.51, 8.74, 19.63], [3.81, 6.66, 20.16], [3.71, 10.28, 21.19], [3.79, 8.12, 22.32], [2.5, 12.23, 22.16], [2.51, 10.02, 23.35], [3.79, 12.03, 24.19], [2.52, 7.91, 24.64], [3.79, 9.92, 25.52], [2.53, 11.98, 26.3], [3.79, 7.85, 26.9], [2.52, 9.9, 27.7], [3.79, 11.97, 28.45], [2.52, 7.84, 29.12], [3.79, 9.89, 29.88], [2.53, 11.96, 30.62], [3.79, 7.83, 31.32], [2.53, 9.89, 32.07], [3.79, 11.95, 32.8], [2.53, 7.82, 33.51], [3.79, 9.88, 34.26], [2.53, 11.94, 34.98], [3.79, 7.81, 35.69], [2.53, 9.87, 36.46], [3.79, 11.93, 37.15], [2.53, 7.81, 37.86], [3.79, 9.86, 38.68], [2.53, 11.92, 39.31], [3.79, 7.8, 40.02], [-0.01, 5.14, 20.09]], "top_of_the_easiest_route_A": [[-1.26, 10.34, 0.87], [-2.53, 6.25, 0.92], [-2.53, 9.82, 40.98], [-1.26, 11.95, 41.42], [-1.26, 8.12, 42.4], [1.26, 4.15, 0.87], [0.0, 0.06, 0.92], [0.0, 3.63, 40.98], [1.26, 5.76, 41.42], [1.26, 1.93, 42.4], [1.26, 10.34, 0.87], [0.0, 6.25, 0.92], [0.0, 9.82, 40.98], [1.26, 11.95, 41.42], [1.26, 8.12, 42.4], [3.79, 10.34, 0.87], [2.53, 6.25, 0.92], [2.53, 9.82, 40.98], [3.79, 11.95, 41.42], [3.79, 8.12, 42.4], [-2.53, 8.52, 2.02], [-1.26, 6.56, 2.95], [-2.53, 10.67, 3.24], [-1.26, 8.7, 4.2], [-2.53, 6.64, 5.01], [-1.26, 10.77, 5.54], [-2.53, 8.73, 6.38], [-1.27, 6.65, 7.14], [-2.53, 10.78, 7.78], [-1.27, 8.73, 8.56], [-2.53, 6.66, 9.29], [-1.27, 10.79, 9.98], [-2.53, 8.72, 10.74], [-1.27, 6.66, 11.46], [-2.54, 10.78, 12.17], [-1.27, 8.72, 12.92], [-2.54, 6.65, 13.64], [-1.27, 10.78, 14.35], [-2.54, 8.71, 15.12], [-1.27, 6.65, 15.81], [-2.54, 10.77, 16.52], [-1.28, 8.71, 17.33], [-2.54, 6.65, 17.95], [-1.28, 10.78, 18.69], [-2.54, 8.72, 19.6], [-1.26, 6.56, 20.04], [-1.28, 10.43, 21.07], [-1.22, 8.2, 21.93], [-2.54, 12.21, 22.15], [-2.56, 9.84, 23.32], [-1.27, 12.09, 24.18], [-2.51, 8.05, 25.11], [-1.24, 10.07, 25.56], [-2.54, 12.12, 26.3], [-1.21, 7.98, 27.08], [-2.53, 10.02, 27.72], [-1.27, 12.09, 28.45], [-2.53, 7.95, 29.2], [-1.26, 10.01, 29.9], [-2.53, 12.06, 30.63], [-1.26, 7.92, 31.36], [-2.53, 9.98, 32.09], [-1.27, 12.03, 32.82], [-2.53, 7.9, 33.53], [-1.27, 9.95, 34.28], [-2.53, 12.0, 34.99], [-1.26, 7.87, 35.7], [-2.53, 9.92, 36.48], [-1.26, 11.97, 37.16], [-2.53, 7.84, 37.87], [-1.26, 9.89, 38.7], [-2.53, 11.94, 39.31], [-1.26, 7.81, 40.02], [0.0, 2.32, 2.02], [1.27, 0.37, 2.95], [0.0, 4.48, 3.24], [1.27, 2.51, 4.2], [0.0, 0.45, 5.01], [1.26, 4.58, 5.54], [0.0, 2.54, 6.38], [1.26, 0.46, 7.14], [-0.0, 4.59, 7.78], [1.26, 2.53, 8.56], [-0.0, 0.46, 9.29], [1.26, 4.59, 9.98], [-0.0, 2.53, 10.74], [1.26, 0.46, 11.46], [-0.01, 4.59, 12.17], [1.26, 2.52, 12.92], [-0.01, 0.46, 13.64], [1.25, 4.58, 14.35], [-0.01, 2.52, 15.12], [1.25, 0.46, 15.8], [-0.01, 4.58, 16.52], [1.25, 2.52, 17.33], [-0.03, 0.46, 17.96], [1.25, 4.59, 18.68], [-0.01, 2.53, 19.58], [1.23, 0.36, 20.03], [1.25, 4.25, 21.05], [1.14, 2.03, 21.86], [-0.02, 6.05, 22.1], [-0.02, 3.9, 23.3], [1.24, 5.9, 24.18], [0.02, 1.83, 24.65], [1.23, 3.87, 25.56], [-0.02, 5.94, 26.29], [1.21, 1.79, 27.07], [-0.03, 3.85, 27.73], [1.26, 5.9, 28.45], [-0.03, 1.76, 29.19], [1.26, 3.81, 29.9], [0.0, 5.86, 30.65], [1.26, 1.73, 31.36], [-0.0, 3.78, 32.1], [1.27, 5.84, 32.82], [-0.0, 1.7, 33.53], [1.26, 3.76, 34.28], [0.0, 5.81, 34.99], [1.26, 1.68, 35.7], [0.0, 3.73, 36.48], [1.26, 5.78, 37.16], [0.0, 1.65, 37.87], [1.27, 3.7, 38.7], [0.0, 5.74, 39.31], [1.27, 1.62, 40.02], [0.0, 8.52, 2.02], [1.26, 6.56, 2.95], [0.0, 10.67, 3.24], [1.27, 8.7, 4.2], [0.0, 6.64, 5.01], [1.26, 10.77, 5.54], [0.0, 8.73, 6.38], [1.26, 6.65, 7.14], [-0.0, 10.78, 7.78], [1.26, 8.73, 8.56], [-0.0, 6.66, 9.29], [1.26, 10.78, 9.98], [-0.01, 8.72, 10.74], [1.26, 6.66, 11.46], [-0.01, 10.78, 12.17], [1.25, 8.72, 12.92], [-0.01, 6.65, 13.64], [1.25, 10.78, 14.35], [-0.01, 8.71, 15.12], [1.26, 6.65, 15.81], [-0.01, 10.77, 16.52], [1.25, 8.7, 17.32], [-0.0, 6.65, 17.96], [1.25, 10.74, 18.68], [-0.03, 8.72, 19.6], [1.26, 6.65, 20.13], [1.24, 10.3, 21.1], [1.26, 8.14, 22.32], [-0.01, 12.25, 22.11], [-0.02, 10.08, 23.3], [1.29, 12.16, 24.18], [0.0, 8.02, 24.68], [1.26, 10.05, 25.51], [0.01, 12.13, 26.3], [1.27, 7.98, 26.93], [0.02, 10.04, 27.73], [1.26, 12.08, 28.49], [0.03, 7.95, 29.2], [1.27, 10.01, 29.92], [-0.01, 12.06, 30.65], [1.27, 7.92, 31.36], [-0.0, 9.98, 32.1], [1.26, 12.03, 32.83], [0.0, 7.9, 33.53], [1.26, 9.95, 34.28], [-0.0, 12.0, 34.99], [1.26, 7.87, 35.71], [0.0, 9.92, 36.48], [1.26, 11.97, 37.16], [0.0, 7.84, 37.87], [1.27, 9.89, 38.7], [0.0, 11.94, 39.31], [1.27, 7.81, 40.02], [2.53, 8.52, 2.02], [3.79, 6.56, 2.95], [2.53, 10.67, 3.23], [3.79, 8.7, 4.2], [2.53, 6.64, 5.01], [3.79, 10.77, 5.54], [2.53, 8.73, 6.38], [3.79, 6.65, 7.13], [2.52, 10.78, 7.78], [3.79, 8.73, 8.56], [2.52, 6.66, 9.29], [3.79, 10.78, 9.98], [2.52, 8.72, 10.74], [3.78, 6.66, 11.46], [2.52, 10.78, 12.17], [3.78, 8.72, 12.92], [2.52, 6.65, 13.64], [3.78, 10.78, 14.35], [2.52, 8.71, 15.11], [3.78, 6.65, 15.81], [2.51, 10.77, 16.51], [3.78, 8.71, 17.32], [2.52, 6.66, 17.99], [3.77, 10.75, 18.68], [2.51, 8.73, 19.59], [3.77, 6.65, 20.13], [3.79, 10.3, 21.09], [3.75, 8.14, 22.32], [2.51, 12.19, 22.0], [2.51, 10.08, 23.31], [3.74, 12.19, 24.16], [2.53, 8.0, 24.65], [3.78, 10.05, 25.5], [2.52, 12.09, 26.36], [3.78, 7.99, 26.92], [2.53, 10.02, 27.72], [3.79, 12.08, 28.5], [2.53, 7.95, 29.15], [3.78, 10.0, 29.92], [2.53, 12.06, 30.66], [3.78, 7.92, 31.36], [2.53, 9.98, 32.1], [3.79, 12.03, 32.83], [2.53, 7.89, 33.54], [3.79, 9.95, 34.28], [2.53, 12.0, 35.0], [3.79, 7.87, 35.71], [2.53, 9.92, 36.48], [3.79, 11.97, 37.16], [2.53, 7.84, 37.87], [3.79, 9.89, 38.7], [2.53, 11.94, 39.31], [3.8, 7.81, 40.02], [2.43, 1.37, 23.26]]}, "notes_on_the_results": {"doubts": ["For B as an interstitial, at the boundary: in this narrow cell it can travel through its periodic image, by a closed row of displaced atoms or by leaving a part of itself behind, which is no lone defect's route. Such forms, and the hops whose proposed paths do so, were set aside. "]}, "run_times": ["search for forms and paths on the learned potential PET-MAD, 21 runs (108 to 233 atoms): 1 to 792 s each on 8 vCPUs (AMD EPYC, AMD EPYC 9755).", "search for forms and paths on the learned potential PET-MAD, 2 runs (233 atoms): 2,005 to 2,232 s each on 16 vCPUs (AMD EPYC 9755, Intel Xeon 6975P-C).", "force constants on the learned potential PET-MAD, from which DFT's optimiser starts, 12 runs (232 to 233 atoms): 87 to 246 s each on 8 vCPUs (AMD EPYC 9755).", "r²SCAN relaxations of forms, paths and saddles in the DFT code, 20 runs (232 to 233 atoms): 12 to 678 s each on one H100.", "r²SCAN single point, with a search for lower electronic states, in the DFT code, 14 runs (108 to 233 atoms): 35 to 134 s each on one H100.", "PBEsol stresses of the perfect crystal, for its lattice, in the DFT code (1 atoms): 4 s on 16 vCPUs (AMD EPYC).", "PBEsol single point, with a search for lower electronic states, in the DFT code, 5 runs (232 to 233 atoms): 44 to 48 s each on one H100.", "RPBE stresses of the perfect crystal, for its lattice, in the DFT code (1 atoms): 5 s on 16 vCPUs (AMD EPYC).", "RPBE single point, with a search for lower electronic states, in the DFT code, 5 runs (232 to 233 atoms): 45 to 52 s each on one H100.", "r²SCAN single point, with a search for lower electronic states, in the DFT code (232 atoms): 110 s on one H200.", "PBEsol single point, with a search for lower electronic states, in the DFT code (232 atoms): 45 s on one H200.", "RPBE single point, with a search for lower electronic states, in the DFT code (232 atoms): 41 s on one H200.", "r²SCAN relaxations of forms, paths and saddles in the DFT code, 3 runs (108 to 109 atoms): 324 to 870 s each on 8 vCPUs (AMD EPYC 9755, Intel Xeon).", "PBEsol single point, with a search for lower electronic states, in the DFT code, 4 runs (108 to 109 atoms): 311 to 765 s each on 8 vCPUs (AMD EPYC, AMD EPYC 9755).", "RPBE single point, with a search for lower electronic states, in the DFT code, 4 runs (108 to 109 atoms): 339 to 686 s each on 8 vCPUs (AMD EPYC, AMD EPYC 9755).", "r²SCAN single point, with a search for lower electronic states, in the DFT code (108 atoms): 371 s on 16 vCPUs (AMD EPYC)."]}